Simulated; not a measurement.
{"case": "Bi in place of Si at the interface of C49-TiSi₂(131) on Si(111)", "method": "The results below are calculated by density functional theory, and not measured. Each follows the name of its functional. The learned potential PET-MAD relaxed 298 starting structures. From its lowest, undistorted sites and displacements of the best, r²SCAN in our DFT code (PAW, 500 eV, Gaussian smearing of 0.1 eV) relaxed 25 to 0.02 eV/Å on a shifted 3×2 k-mesh, and gave the listed sites' values on 6×4. The slab has a dipole correction. Its two ends are held, at the distance that PET-MAD's relaxation or else the clean cell gave, unless r²SCAN's stress across it was over 0.3 GPa and so reset that. HSE06, also in our DFT code, ran on the whole cell at r²SCAN's structures. Its value is its difference from r²SCAN on 3×2, added to r²SCAN's. Taking that on 2×2 instead moves the energies and shifts that are given by up to 0.02 eV. For 4 of HSE06's sites our DFT code warned that a state with a gap or unpaired electrons might lie lower, which wasn't pursued. Band edges are the bulk crystal's in the same functional, placed in the cell by the potential at its atoms. For the lower density, only each region's lowest site, and any undistorted rival of a distorted one, were relaxed again by r²SCAN in a wider cell, with spin where they had it and values on 3×3. The meshes leave a change of under about 0.03 eV between the densities unresolved. A site has spin only where a moment is given. Nothing has spin–orbit coupling.", "check_against_measurements": "This method failed its check against measurements: r²SCAN missed 14 segregation and partition energies at silicides and germanides by 0.46 eV (root mean square), against 0.28 eV for guessing zero, though nearly all of those rest on one study each and about half weren't at equilibrium. Its shifts at the lowest site missed 22 measured changes in the effective barrier, mostly at unknown densities of dopant, by 0.26 eV, against 0.29 eV for guessing no change, and had the right sign for only 11 of the 15 that were 0.1 eV or more. No measurement tested the segregation energy from the semiconductor's interior, which site is lowest, the barriers themselves, or any value in HSE06 or at the lower density.", "numerical_checks": "In 24 cases at contacts, r²SCAN single points in VASP came within 0.08 eV of our DFT code's for one segregation energy each and any shift, and a finer k-mesh moved those by up to 0.04 eV. A longer search found no lower site for that energy but for a form of Se in Si that only a dense sheet can take. A slab thinner by a fifth moved four dopants' energies at one contact by up to 0.07 eV from the semiconductor's interior and 0.13 eV from the metal's.", "limits": "This is one ordered interface at 0 K, with one dopant atom in each cell. It has no steps, dislocations, vacancies, clusters or second phases, which can dominate a real sample, and nothing tests whether so much of the dopant would dissolve.", "interface": "Calculated figures here are r²SCAN's, unless another method is named. C49-TiSi₂ (space group Cmcm, with a = 3.53, b = 13.52 and c = 3.57 Å before straining) is laid with its (131) face on Si(111), and its [1 −1 2] direction along the semiconductor's [1 0 −1]. The semiconductor has r²SCAN's own lattice, and the contact is strained to fit it, by −1.8% along that direction and +1.1% across it, with a shear strain of 1.5%. This orientation was picked because it fits a small cell, and needn't be the one in which a real film grows. The Si ends in a plane of 6 Si. The next plane has 8 Si and 4 Ti, and the one over it 8 Si and 4 Ti. The bonds from the semiconductor to the contact, up to 1.2 times the sum of the covalent radii, are 4 Si–Ti of 2.55 to 3.00 Å and 4 Si–Si of 2.40 to 2.53 Å. The slab has 29 Å of the semiconductor under 16 Å of the contact. The contact's far face is held on the strained crystal's sites, and is bare. Hydrogen closes every bond of the semiconductor's far face. The learned potential PET-MAD searched over where each crystal ends and how the two lie, with single atoms of Ti and Si added or removed, and r²SCAN relaxed 10 of its lowest structures. The lowest of those was taken. Short anneals with that potential then found no lower arrangement of the same atoms. The search may have missed a lower structure, and kept only abrupt ones, so any mixing or further reaction of the two crystals is left out. The structure wasn't compared with a measured one.", "definitions": "The segregation energy is that of the cell with Bi on the lowest site found at the interface, less that with it on the lowest found in one side's interior, both in place of Si. It is negative where the dopant prefers the interface, which reaches from about 4.7 Å under the boundary to 4.5 Å over it. The boundary is the height at which Si, below, meets C49-TiSi₂. The energies in sites count from that lowest site at the interface. Every cell is neutral and has one dopant, so in an interior too the dopants form a sheet. Its carriers can pass to the other side, 1 to 2 nm away, so that reference isn't a bulk crystal's at a set Fermi level. The shift is the doped cell's barrier for electrons less the clean cell's, from the electrostatic potential at the deep atoms of each side, so that it includes any band bending in the first 1 to 2 nm. The barrier for holes changes by as much the other way. A barrier lies between the Fermi level and a band edge of bulk Si, and is negative where the Fermi level is in that band. Bi was also tried in place of Ti or as an interstitial, with DFT only where the potential put that near the lowest. Sites that replace different atoms are compared at the chemical potentials that the crystals Si and TiSi₂ set.", "warnings": ["Some of these results are doubtful; see the notes after them."], "dopant_density_in_1e14_per_cm2": 1.3, "segregation_energy_eV": {"from the interior of Si": {"r2SCAN": -1.2, "HSE06": -1.24}, "from the interior of C49-TiSi₂": {"r2SCAN": -2.42, "HSE06": -2.42}}, "electron_barrier_shift_eV": {"r2SCAN": -0.15, "HSE06": -0.2}, "lowest_site_at_the_interface": {"relaxed_in": "r2SCAN", "place": "the first atomic layer of Si", "sort": "in place of Si", "height_over_the_boundary_A": -1.3, "neighbours": "3 Si at 2.62 to 2.63 Å and 1 Ti at 2.83 Å", "replaces_atom": 126}, "partition_energy_eV": {"inside C49-TiSi₂ less inside Si": {"r2SCAN": 1.21, "HSE06": 1.18}}, "barriers_eV": {"r2SCAN": {"clean": {"for electrons": 0.68, "for holes": 0.1}, "doped": {"for electrons": 0.53, "for holes": 0.25}}, "HSE06": {"clean": {"for electrons": 0.89, "for holes": 0.26}, "doped": {"for electrons": 0.69, "for holes": 0.46}}}, "at_a_lower_density_in_r2SCAN": {"dopant_density_in_1e14_per_cm2": 0.65, "segregation_energy_eV": {"from the interior of Si": -1.09, "from the interior of C49-TiSi₂": -2.37}, "electron_barrier_shift_eV": -0.07, "neighbours_at_the_interface": "3 Si at 2.63 to 2.64 Å and 1 Ti at 2.83 Å"}, "sites": [{"relaxed_in": "r2SCAN", "place": "the interior of Si", "sort": "in place of Si", "height_over_the_boundary_A": -14.6, "neighbours": "4 Si at 2.62 to 2.64 Å", "replaces_atom": 52, "counts_as_the_interface": false, "energy_eV": {"r2SCAN": 1.2, "HSE06": 1.24}, "raises_the_upper_ends_levels_against_the_lowers_by_eV": {"r2SCAN": 0.71}}, {"relaxed_in": "r2SCAN", "place": "the sixth atomic layer of Si", "sort": "in place of Si", "height_over_the_boundary_A": -8.3, "neighbours": "4 Si at 2.62 to 2.64 Å", "replaces_atom": 56, "counts_as_the_interface": false, "energy_eV": {"r2SCAN": 0.98}, "raises_the_upper_ends_levels_against_the_lowers_by_eV": {"r2SCAN": 0.68}}, {"relaxed_in": "r2SCAN", "place": "the third atomic layer of Si", "sort": "in place of Si", "height_over_the_boundary_A": -4.0, "neighbours": "4 Si at 2.64 to 3.11 Å", "replaces_atom": 124, "largest_move_of_another_atom_A": 1.0, "counts_as_the_interface": true, "energy_eV": {"r2SCAN": 0.0, "HSE06": 0.02}, "electron_barrier_shift_eV": {"r2SCAN": -0.17, "HSE06": -0.21}}, {"relaxed_in": "r2SCAN", "place": "the second atomic layer of Si", "sort": "in place of Si", "height_over_the_boundary_A": -1.9, "neighbours": "4 Si at 2.66 to 2.70 Å", "replaces_atom": 125, "counts_as_the_interface": true, "energy_eV": {"r2SCAN": 0.19}, "electron_barrier_shift_eV": {"r2SCAN": -0.2}}, {"relaxed_in": "r2SCAN", "place": "the first atomic layer of Si", "sort": "in place of Si", "height_over_the_boundary_A": -1.3, "neighbours": "3 Si at 2.62 to 2.63 Å and 1 Ti at 2.74 Å", "replaces_atom": 122, "counts_as_the_interface": true, "energy_eV": {"r2SCAN": 0.04}, "electron_barrier_shift_eV": {"r2SCAN": -0.17}}, {"relaxed_in": "r2SCAN", "place": "the first atomic layer of Si", "sort": "in place of Si", "height_over_the_boundary_A": -1.3, "neighbours": "3 Si at 2.62 to 2.63 Å and 1 Ti at 2.83 Å", "replaces_atom": 126, "counts_as_the_interface": true, "energy_eV": {"r2SCAN": 0.0, "HSE06": 0.0}, "electron_barrier_shift_eV": {"r2SCAN": -0.15, "HSE06": -0.2}}, {"relaxed_in": "r2SCAN", "place": "the interior of C49-TiSi₂", "sort": "in place of Si", "height_over_the_boundary_A": 7.8, "neighbours": "4 Si at 2.69 to 2.74 Å and 4 Ti at 2.71 to 2.79 Å", "replaces_atom": 198, "counts_as_the_interface": false, "energy_eV": {"r2SCAN": 2.42, "HSE06": 2.42}}], "change_in_an_electrons_potential_energy": {"about": "In r²SCAN, with the dopant on that lowest site: the median over the other atoms in slices of 4 Å, against the deep atoms of Si.", "height_over_the_boundary_A": [-30, -26, -21, -17, -14, -10, -6, -2, 2, 7, 10, 13, 17], "eV": [0.0, 0.0, 0.0, 0.0, 0.0, -0.01, -0.02, 0.06, 0.15, 0.15, 0.15, 0.15, 0.15]}, "structures": {"about": "Cartesian positions in Å, both relaxed in r²SCAN. The doped one has the lowest site at the interface, and began from PET-MAD's relaxed structure. Atoms count from 1.", "cell": [[-7.6993, 0.0, 0.0], [1.9248, -10.0016, 0.0], [0.0, 0.0, 61.5552]], "boundary_z": 38.29, "held_atoms": [1, 2, 8, 9, 15, 16, 22, 23, 29, 30, 36, 37, 43, 44, 45, 46, 47, 48, 187, 188, 189, 190, 191, 192, 217, 218, 219, 220, 221, 222], "clean": ["Si -0.001 -6.665 7.995", "Si -5.775 -5.553 8.755", "Si -5.774 -5.554 11.109", "Si -3.849 -4.443 11.895", "Si -3.848 -4.443 14.252", "Si -1.923 -3.332 15.037", "Si -1.922 -3.332 17.394", "Si -1.926 -3.331 7.995", "Si -0.001 -2.219 8.755", "Si 0.000 -2.220 11.109", "Si -5.774 -1.109 11.895", "Si -5.773 -1.109 14.251", "Si -1.923 -10.000 15.037", "Si -1.922 -10.000 17.394", "Si -3.851 -6.665 7.995", "Si -1.926 -5.553 8.755", "Si -1.924 -5.554 11.109", "Si 0.000 -4.443 11.895", "Si 0.002 -4.443 14.251", "Si -5.773 -3.332 15.037", "Si -5.772 -3.332 17.393", "Si -5.775 -3.331 7.995", "Si -3.851 -2.219 8.755", "Si -3.849 -2.220 11.109", "Si -1.924 -1.109 11.896", "Si -1.923 -1.109 14.252", "Si 1.927 -10.000 15.038", "Si 1.928 -10.000 17.395", "Si 1.924 -9.998 7.995", "Si -3.851 -8.887 8.755", "Si -3.849 -8.888 11.109", "Si -1.924 -7.777 11.895", "Si -1.923 -7.777 14.251", "Si 0.002 -6.666 15.036", "Si 0.003 -6.666 17.393", "Si -1.926 -9.999 7.995", "Si -0.001 -8.887 8.755", "Si 0.000 -8.888 11.109", "Si -5.774 -7.777 11.895", "Si -5.773 -7.777 14.251", "Si -3.848 -6.666 15.037", "Si -3.846 -6.667 17.394", "H -0.001 -6.665 6.500", "H -1.926 -3.330 6.500", "H -3.851 -6.664 6.500", "H -5.775 -3.331 6.500", "H 1.924 -9.999 6.500", "H -1.926 -9.999 6.500", "Si 0.003 -2.222 18.180", "Si 0.004 -2.222 20.537", "Si -5.770 -1.111 21.324", "Si -5.769 -1.111 23.682", "Si -1.919 -10.001 24.466", "Si -1.918 -10.001 26.824", "Si 0.006 -8.893 27.618", "Si 0.006 -8.895 29.979", "Si -5.766 -7.783 30.764", "Si 0.003 -8.889 18.179", "Si 0.004 -8.889 20.536", "Si -5.770 -7.778 21.322", "Si -5.769 -7.778 23.679", "Si -3.845 -6.667 24.466", "Si -3.845 -6.666 26.824", "Si -1.918 -5.554 27.604", "Si -1.917 -5.554 29.959", "Si 0.003 -4.439 30.752", "Si -3.847 -2.221 18.179", "Si -3.846 -2.222 20.535", "Si -1.921 -1.110 21.320", "Si -1.921 -1.111 23.676", "Si 1.928 -10.001 24.462", "Si 0.002 0.000 26.818", "Si -3.848 -8.892 27.601", "Si -3.850 -8.894 29.955", "Si -1.931 -7.778 30.735", "Si -3.846 -8.889 18.181", "Si -3.845 -8.889 20.538", "Si -1.920 -7.778 21.325", "Si -1.919 -7.777 23.683", "Si 0.008 -6.668 24.471", "Si 0.010 -6.669 26.831", "Si -5.766 -5.555 27.622", "Si -5.763 -5.555 29.986", "Si -3.830 -4.438 30.761", "Si -5.772 -5.556 18.177", "Si -5.770 -5.556 20.534", "Si -3.846 -4.445 21.318", "Si -3.845 -4.446 23.674", "Si -1.920 -3.335 24.456", "Si -1.918 -3.336 26.809", "Si 0.006 -2.226 27.592", "Si 0.007 -2.228 29.944", "Si -5.767 -1.122 30.720", "Si -1.921 -5.556 18.179", "Si -1.920 -5.556 20.536", "Si 0.005 -4.446 21.322", "Si 0.007 -4.447 23.679", "Si -5.767 -3.336 24.465", "Si -5.764 -3.336 26.822", "Si -3.837 -2.224 27.603", "Si -3.831 -2.224 29.959", "Si -1.905 -1.123 30.758", "Si -5.770 -7.788 33.127", "Si -3.854 -6.652 33.906", "Si -3.903 -6.689 36.279", "Si -1.950 -5.575 37.093", "Si 0.007 -4.444 33.115", "Si -5.755 -3.335 33.877", "Si -5.786 -3.346 36.238", "Si -3.890 -2.171 37.053", "Si -1.944 -7.780 33.085", "Si -0.020 -6.675 33.853", "Si -0.060 -6.722 36.193", "Si -5.875 -5.585 37.029", "Si -3.820 -4.435 33.125", "Si -1.897 -3.330 33.957", "Si -1.914 -3.309 36.369", "Si 0.056 -2.227 37.164", "Si -5.761 -1.123 33.068", "Si -3.840 -0.012 33.831", "Si -1.936 -9.962 36.165", "Si 0.005 -8.922 37.032", "Si -1.889 -1.117 33.121", "Si -7.656 -0.017 33.910", "Si -5.737 -10.000 36.276", "Si -3.818 -8.893 37.139", "Ti -4.142 -3.458 39.735", "Ti -1.058 -4.261 39.444", "Si -1.122 -6.907 39.541", "Si -4.159 -0.917 39.177", "Si -7.187 -0.156 39.555", "Si -5.681 -7.701 39.475", "Ti -3.443 -0.877 41.830", "Ti -0.305 -1.618 41.628", "Si -0.267 -4.184 41.858", "Si -1.468 -8.237 41.564", "Si -4.550 -7.464 41.687", "Si -5.000 -4.961 41.648", "Ti -0.816 -8.171 44.042", "Ti -5.354 -8.921 43.821", "Si -7.282 -1.511 44.077", "Si -0.793 -5.581 43.731", "Si -3.837 -4.792 43.884", "Si -4.284 -2.286 43.886", "Ti -3.200 -8.528 39.697", "Ti -0.054 -9.269 39.560", "Si -1.963 -1.842 39.566", "Si -3.261 -5.883 39.238", "Si -6.224 -5.092 39.356", "Si -6.692 -2.617 39.425", "Ti -2.472 -5.838 41.818", "Ti 0.650 -6.588 41.524", "Si 0.732 -9.174 41.886", "Si -2.423 -3.238 41.534", "Si -5.503 -2.484 41.699", "Si -4.032 -9.973 41.696", "Ti -1.771 -3.172 44.031", "Ti -6.324 -3.931 43.807", "Si -6.328 -6.514 44.047", "Si -1.753 -0.569 43.748", "Si -2.860 -9.793 43.906", "Si -3.324 -7.278 43.886", "Ti -0.106 -5.492 46.222", "Ti -4.654 -6.237 45.981", "Si -4.651 -8.826 46.272", "Si -0.095 -2.902 45.944", "Si -3.111 -2.116 46.107", "Si -1.643 -9.608 46.103", "Ti -7.094 -2.808 48.412", "Ti -3.942 -3.558 48.177", "Si -3.953 -6.146 48.459", "Si -7.087 -0.218 48.140", "Si -0.476 -9.437 48.313", "Si -0.933 -6.926 48.299", "Ti -6.388 -0.124 50.606", "Ti -3.233 -0.875 50.372", "Si -3.256 -3.481 50.661", "Si -4.458 -7.541 50.327", "Si 0.238 -6.755 50.512", "Si -0.220 -4.249 50.505", "Ti -3.743 -7.435 52.744", "Ti -0.620 -8.188 52.558", "Si -2.566 -0.768 52.875", "Si -3.807 -4.862 52.582", "Si -6.751 -4.078 52.733", "Si -7.208 -1.564 52.727", "Ti -3.010 -4.772 55.021", "Ti 0.145 -5.531 54.774", "Si 0.137 -8.117 55.055", "Si -3.002 -2.185 54.740", "Si -6.012 -1.404 54.901", "Si -4.552 -8.899 54.894", "Ti -1.063 -0.485 46.234", "Ti -5.611 -1.239 45.992", "Si -5.621 -3.829 46.265", "Si 0.877 -7.897 45.940", "Si -2.152 -7.116 46.106", "Si -2.609 -4.609 46.092", "Ti -6.131 -7.806 48.413", "Ti -2.978 -8.558 48.180", "Si -4.915 -1.146 48.461", "Si -6.128 -5.220 48.137", "Si -1.442 -4.439 48.309", "Si -1.895 -1.930 48.301", "Ti -5.425 -5.124 50.606", "Ti -2.271 -5.876 50.370", "Si -2.294 -8.483 50.660", "Si -5.421 -2.540 50.328", "Si -0.726 -1.754 50.511", "Si 0.745 -9.249 50.508", "Ti -4.705 -2.434 52.746", "Ti -1.583 -3.188 52.560", "Si -1.603 -5.770 52.873", "Si -2.844 -9.862 52.582", "Si -5.788 -9.079 52.732", "Si -6.245 -6.565 52.726", "Ti -2.047 -9.773 55.021", "Ti -0.817 -0.530 54.774", "Si -0.825 -3.116 55.055", "Si -2.040 -7.186 54.740", "Si -5.050 -6.405 54.901", "Si -5.515 -3.898 54.894"], "doped": ["Si -0.001 -6.665 7.837", "Si -5.775 -5.553 8.596", "Si -5.776 -5.550 10.951", "Si -3.851 -4.438 11.739", "Si -3.852 -4.435 14.096", "Si -1.927 -3.324 14.883", "Si -1.927 -3.321 17.241", "Si -1.926 -3.331 7.837", "Si -0.001 -2.219 8.596", "Si -0.001 -2.216 10.951", "Si -5.776 -1.104 11.739", "Si -5.777 -1.101 14.096", "Si -1.927 -9.992 14.883", "Si -1.927 -9.989 17.241", "Si -3.851 -6.665 7.837", "Si -1.926 -5.553 8.596", "Si -1.926 -5.549 10.951", "Si -0.002 -4.438 11.739", "Si -0.002 -4.435 14.096", "Si -5.777 -3.324 14.883", "Si -5.777 -3.321 17.240", "Si -5.775 -3.331 7.837", "Si -3.851 -2.219 8.597", "Si -3.851 -2.216 10.952", "Si -1.926 -1.104 11.739", "Si -1.927 -1.101 14.097", "Si 1.923 -9.992 14.884", "Si 1.922 -9.989 17.242", "Si 1.924 -9.998 7.836", "Si -3.851 -8.887 8.596", "Si -3.851 -8.884 10.951", "Si -1.927 -7.772 11.738", "Si -1.927 -7.770 14.095", "Si -0.002 -6.658 14.881", "Si -0.002 -6.655 17.239", "Si -1.926 -9.999 7.837", "Si -0.001 -8.887 8.596", "Si -0.001 -8.884 10.951", "Si -5.776 -7.772 11.738", "Si -5.776 -7.770 14.096", "Si -3.852 -6.658 14.882", "Si -3.852 -6.656 17.239", "H -0.001 -6.665 6.342", "H -1.926 -3.330 6.342", "H -3.851 -6.664 6.342", "H -5.775 -3.331 6.342", "H 1.924 -9.999 6.341", "H -1.926 -9.999 6.342", "Si -0.003 -2.210 18.028", "Si -0.003 -2.207 20.386", "Si -5.778 -1.095 21.174", "Si -5.778 -1.092 23.532", "Si -1.929 -9.979 24.316", "Si -1.930 -9.974 26.674", "Si -0.005 -8.867 27.471", "Si -0.007 -8.866 29.833", "Si -5.782 -7.753 30.627", "Si -0.003 -8.877 18.028", "Si -0.004 -8.874 20.386", "Si -5.778 -7.763 21.173", "Si -5.779 -7.759 23.531", "Si -3.855 -6.647 24.321", "Si -3.857 -6.643 26.681", "Si -1.930 -5.530 27.461", "Si -1.932 -5.523 29.820", "Si -0.012 -4.414 30.624", "Si -3.853 -2.210 18.027", "Si -3.853 -2.207 20.385", "Si -1.929 -1.095 21.171", "Si -1.930 -1.091 23.528", "Si 1.919 -9.982 24.316", "Si -0.008 0.023 26.673", "Si -3.859 -8.867 27.461", "Si -3.864 -8.866 29.819", "Si -1.944 -7.747 30.598", "Si -3.852 -8.877 18.029", "Si -3.852 -8.874 20.387", "Si -1.928 -7.762 21.174", "Si -1.929 -7.757 23.533", "Si -0.003 -6.648 24.322", "Si -0.002 -6.644 26.683", "Si -5.779 -5.532 27.479", "Si -5.779 -5.526 29.846", "Si -3.848 -4.396 30.607", "Si -5.777 -5.544 18.025", "Si -5.777 -5.542 20.382", "Si -3.852 -4.431 21.167", "Si -3.852 -4.429 23.523", "Si -1.929 -3.317 24.306", "Si -1.929 -3.314 26.661", "Si 0.000 -2.208 27.437", "Si 0.004 -2.212 29.787", "Si -5.782 -1.096 30.581", "Si -1.927 -5.544 18.025", "Si -1.927 -5.541 20.382", "Si -0.003 -4.431 21.169", "Si -0.003 -4.429 23.526", "Si -5.776 -3.319 24.308", "Si -5.774 -3.318 26.663", "Si -3.853 -2.199 27.441", "Si -3.852 -2.192 29.792", "Si -1.913 -1.109 30.572", "Si -5.796 -7.752 32.994", "Si -3.874 -6.590 33.726", "Si -3.922 -6.378 36.066", "Si -1.942 -5.535 37.051", "Si -0.018 -4.412 32.993", "Si -5.784 -3.304 33.770", "Si -5.828 -3.276 36.140", "Si -3.889 -2.171 36.974", "Si -1.951 -7.739 32.952", "Si -0.036 -6.641 33.748", "Si -0.084 -6.699 36.095", "Si -5.937 -5.500 36.944", "Si -3.842 -4.374 32.968", "Si -1.921 -3.299 33.850", "Si -1.913 -3.298 36.284", "Si 0.015 -2.207 37.131", "Si -5.780 -1.103 32.933", "Si -3.830 0.006 33.629", "Si -1.713 -10.073 35.932", "Si 0.001 -8.884 36.993", "Si -1.897 -1.116 32.921", "Si -7.692 0.003 33.738", "Si -5.919 -10.081 36.089", "Bi -3.778 -8.835 36.980", "Ti -4.121 -3.495 39.731", "Ti -1.029 -4.295 39.446", "Si -1.098 -6.934 39.523", "Si -4.117 -0.957 39.140", "Si -7.192 -0.189 39.574", "Si -5.684 -7.721 39.511", "Ti -3.430 -0.894 41.823", "Ti -0.295 -1.646 41.612", "Si -0.250 -4.207 41.851", "Si -1.438 -8.257 41.549", "Si -4.542 -7.488 41.700", "Si -4.989 -4.979 41.650", "Ti -0.808 -8.190 44.039", "Ti -5.347 -8.942 43.820", "Si -7.274 -1.530 44.071", "Si -0.784 -5.600 43.724", "Si -3.827 -4.811 43.881", "Si -4.275 -2.303 43.882", "Ti -3.192 -8.548 39.738", "Ti -0.039 -9.298 39.528", "Si -1.939 -1.882 39.537", "Si -3.247 -5.919 39.215", "Si -6.187 -5.122 39.307", "Si -6.672 -2.646 39.405", "Ti -2.463 -5.863 41.806", "Ti 0.663 -6.603 41.523", "Si 0.751 -9.198 41.870", "Si -2.406 -3.260 41.525", "Si -5.490 -2.508 41.689", "Si -4.023 -9.997 41.702", "Ti -1.763 -3.189 44.023", "Ti -6.314 -3.948 43.804", "Si -6.319 -6.532 44.043", "Si -1.745 -0.587 43.742", "Si -2.849 -9.813 43.903", "Si -3.310 -7.299 43.886", "Ti -0.099 -5.507 46.219", "Ti -4.646 -6.254 45.977", "Si -4.644 -8.842 46.269", "Si -0.087 -2.917 45.940", "Si -3.103 -2.131 46.102", "Si -1.636 -9.623 46.100", "Ti -7.088 -2.821 48.409", "Ti -3.936 -3.570 48.174", "Si -3.947 -6.158 48.456", "Si -7.081 -0.230 48.137", "Si -0.470 -9.450 48.310", "Si -0.927 -6.937 48.297", "Ti -6.383 -0.132 50.605", "Ti -3.229 -0.884 50.369", "Si -3.252 -3.490 50.659", "Si -4.454 -7.549 50.325", "Si 0.242 -6.764 50.510", "Si -0.216 -4.257 50.504", "Ti -3.741 -7.439 52.743", "Ti -0.618 -8.193 52.557", "Si -2.563 -0.772 52.873", "Si -3.805 -4.867 52.582", "Si -6.748 -4.083 52.732", "Si -7.206 -1.569 52.726", "Ti -3.010 -4.772 55.021", "Ti 0.145 -5.531 54.774", "Si 0.137 -8.117 55.055", "Si -3.002 -2.185 54.740", "Si -6.012 -1.404 54.901", "Si -4.552 -8.899 54.894", "Ti -1.056 -0.502 46.230", "Ti -5.604 -1.255 45.988", "Si -5.613 -3.844 46.262", "Si 0.884 -7.913 45.937", "Si -2.143 -7.132 46.103", "Si -2.601 -4.624 46.088", "Ti -6.125 -7.817 48.410", "Ti -2.972 -8.571 48.178", "Si -4.910 -1.158 48.459", "Si -6.121 -5.232 48.135", "Si -1.436 -4.451 48.306", "Si -1.890 -1.941 48.299", "Ti -5.421 -5.133 50.604", "Ti -2.266 -5.886 50.368", "Si -2.291 -8.491 50.659", "Si -5.417 -2.549 50.327", "Si -0.720 -1.763 50.508", "Si 0.749 -9.258 50.507", "Ti -4.703 -2.438 52.745", "Ti -1.581 -3.193 52.559", "Si -1.601 -5.773 52.872", "Si -2.843 -9.868 52.582", "Si -5.785 -9.083 52.731", "Si -6.243 -6.570 52.726", "Ti -2.047 -9.773 55.021", "Ti -0.817 -0.530 54.774", "Si -0.825 -3.116 55.055", "Si -2.040 -7.186 54.740", "Si -5.050 -6.405 54.901", "Si -5.515 -3.898 54.894"]}, "notes_on_the_results": {"warnings": ["In r²SCAN a site about halfway to the interior of Si differs from the like site there by −0.22 eV, so that reference depends on its depth or its neighbours."]}, "run_times": ["r²SCAN relaxation in our DFT code, 29 runs (222 atoms): 250 to 594 s each on 16 vCPUs (AMD EPYC).", "search of the dopant's sites with the learned potential PET-MAD (222 atoms): 1,090 s on 16 vCPUs (Intel Xeon).", "r²SCAN single point in our DFT code, 21 runs (222 atoms): 103 to 994 s each on 16 vCPUs (AMD EPYC, Intel Xeon).", "r²SCAN single point in our DFT code (222 atoms): 3,557 s on 16 vCPUs (AMD EPYC).", "HSE06 single point in our DFT code, 10 runs (222 atoms): 228 to 396 s each on 32 vCPUs (AMD EPYC).", "r²SCAN relaxation in our DFT code, 4 runs (444 atoms): 441 to 738 s each on 32 vCPUs (AMD EPYC).", "r²SCAN single point in our DFT code, 4 runs (444 atoms): 325 to 931 s each on 32 vCPUs (AMD EPYC).", "r²SCAN band edges of a bulk crystal in our DFT code, 2 runs (2 atoms): 5 s each on 16 vCPUs (AMD EPYC).", "HSE06 single point in our DFT code (222 atoms): 676 s on 60 vCPUs (Intel Xeon).", "HSE06 band edges of a bulk crystal in our DFT code (2 atoms): 7 s on 16 vCPUs (AMD EPYC)."]}